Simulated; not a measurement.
{"formula": "SrCaCuO2Cl2", "space_group": "I4mm", "property": "relaxed structure and formation energy", "method": {"name": "r²SCAN+U (U = 3 eV on Cu)", "program": "dft", "known_error": "On oxides, oxysalts and halides of mono- and divalent Cu in our tests, each left out of the fit of its elements' energies, it missed measured formation enthalpies by 0.02 eV per atom on average. Its competing phases and elements may have used any of our builds. Put on one zero, their energies agreed within 0.13 meV per atom in nine of ten, but about one magnetic run in fifty ended in another state."}, "notes": ["A learned potential took the relaxation's first steps, and DFT finished it. No distortion of lower symmetry was looked for, except any that an order of spins or orbitals brings, so the crystal may be unstable against one.", "The hull is built from a list of measured and predicted phases of these elements, in the same method. Most of those were relaxed by a learned potential and then loosely by DFT, which in a few left the potential's cell as it was.", "The energies of the metals with a U, and of O₂, F₂ and Cl₂, each have a shift that is fitted to measured formation enthalpies.", "A label such as Cl1 counts that element's sites, in the structure's order.", "The formation energy is relative to fcc Sr (ferromagnetic in r²SCAN, unlike the real metal; the moments lower that metal by about 8 meV per Sr atom), fcc Ca, Cu's fitted energy, O₂'s fitted energy and Cl₂'s fitted energy.", "Our list of phases has no other structure of this formula, so none was compared.", "Its gap is called direct or indirect in the zone of the magnetic cell, which is twice as large as the crystal's primitive cell and folds its bands.", "In our tests on ten oxides and oxychlorides of divalent Cu, the gap in r²SCAN with a U missed measured ones by 0.4 eV on average, and was from 1.0 too narrow to 0.4 too wide.", "r²SCAN+U can choose the wrong magnetic order, or give one to a crystal that really has none."], "caution": "Some of these results are doubtful; see the notes after them.", "structure": {"cell": {"a": 3.914, "c": 15.491}, "sites": [["Sr", "2a", 0, 0, 0], ["Ca", "2a", 0, 0, 0.2087], ["Cu", "2a", 0, 0, 0.6129], ["O", "4b", 0, 0.5, 0.1128], ["Cl", "2a", 0, 0, 0.4251], ["Cl", "2a", 0, 0, 0.7882]], "relaxed_in": "r²SCAN+U (U = 3 eV on Cu)", "before_relaxation": {"source": "a calculated one from the Open Quantum Materials Database", "space_group": "I4mm", "cell": {"a": 3.909, "c": 15.278}, "sites": [["Sr", "2a", 0, 0, 0], ["Ca", "2a", 0, 0, 0.2126], ["Cu", "2a", 0, 0, 0.6145], ["O", "4b", 0, 0.5, 0.1143], ["Cl", "2a", 0, 0, 0.4241], ["Cl", "2a", 0, 0, 0.7916]]}}, "values": {"formation_energy_eV_per_atom": -2.388, "energy_above_hull_meV_per_atom": 7, "band_gap_eV": 1.35, "gap_is_direct": false, "least_direct_gap_eV": 2.06, "density_g_per_cm3": 4.12, "volume_Å3_per_atom": 16.96, "magnetic_order": "antiferromagnetic", "kind_of_order_is_decided_in_this_method": true, "net_moment_μB_per_formula_unit": 0.0, "dimensions_of_bonding": 3, "is_polar": true, "nearest_neighbours_Å": {"Cu–O": 1.96, "Ca–O": 2.46, "Sr–O": 2.62, "Cu–Cl": 2.72}, "neighbours": {"Sr": "4 O at 2.62 Å, 5 Cl (4 at 3.00 and 1 at 3.28 Å), 1 Ca at 3.23 Å and 4 Cu at 3.27 Å", "Ca": "4 O at 2.46 Å, 5 Cl (4 at 3.03 and 1 at 3.35 Å), 4 Cu at 3.14 Å and 1 Sr at 3.23 Å", "Cu": "4 O at 1.96 Å and 2 Cl at 2.72 and 2.91 Å [CuO₄Cl₂ octahedron, uneven bonds]", "O": "2 Cu at 1.96 Å (180° apart), 2 Ca at 2.46 Å and 2 Sr at 2.62 Å", "Cl1": "1 Cu at 2.91 Å, 4 Sr at 3.00 Å and 1 Ca at 3.35 Å", "Cl2": "1 Cu at 2.72 Å, 4 Ca at 3.03 Å and 1 Sr at 3.28 Å"}, "shortest_distances_of_other_pairs_Å": {"Sr–Sr": 3.91, "Ca–Ca": 3.91, "Cu–Cu": 3.91}, "lowest_mixture_of_other_formulas": [{"formula": "SrCl2", "space_group": "Fm-3m", "share_of_atoms": 0.429, "formation_energy_eV_per_atom": -2.837, "structure_is_from": "the Materials Project"}, {"formula": "Ca2CuO3", "space_group": "Immm", "share_of_atoms": 0.343, "formation_energy_eV_per_atom": -2.476, "structure_is_from": "the Materials Project"}, {"formula": "CaCu3O4", "space_group": "Pm-3n", "share_of_atoms": 0.229, "formation_energy_eV_per_atom": -1.446, "structure_is_from": "the Materials Project"}], "energy_above_that_mixture_meV_per_atom": 7}, "notes_on_the_results": {"notes": ["Through its 4 O and 5 Cl, Sr shares faces with 4 Sr, 1 Ca and 4 Cu, edges with 4 Ca, and corners with 4 Sr, 4 Ca and 1 Cu. Through its 4 O and 5 Cl, Ca shares faces with 1 Sr, 4 Ca and 4 Cu, edges with 4 Sr, and corners with 4 Sr, 4 Ca and 1 Cu. Through its 4 O and 2 Cl, Cu shares faces with 4 Sr and 4 Ca, and corners with 1 Sr, 1 Ca and 4 Cu (Cu–O–Cu 180°).", "Occupations of the d shells' natural orbitals, out of 1 for each spin, with U = 3 eV on Cu: Cu, majority 1.00 × 3, 0.98, 0.97 and minority 1.00 × 3, 0.98, 0.43.", "The electrons with a U may settle in several states, and this is the lowest that a search found in this cell."]}, "run_times": {"relaxation_and_ground_state": ["The learned potential PET-MAD, first guess at the structure, which DFT may not use (7 atoms): 7 s on 4 vCPUs (Intel Xeon).", "r²SCAN+U single point, 11 runs: from 6 s (7 atoms, 64 k-points, spin-polarised) to 32 s (7 atoms, 800 k-points, spin-polarised) on 4 vCPUs (Intel Xeon), summing to 2.3 min.", "r²SCAN+U single point, 2 runs (14 atoms, spin-polarised): 19 s (100 k-points, light settings) and 23 s (200 k-points) on 16 vCPUs (Intel Xeon).", "r²SCAN+U search for the lowest filling of the orbitals, 2 runs (spin-polarised, light settings): 9 s (14 atoms, 15 k-points) and 17 s (7 atoms, 25 k-points) on 4 vCPUs (Intel Xeon).", "r²SCAN+U relaxation, 2 runs (7 atoms, spin-polarised): 14 s (400 k-points, 5 steps) and 34 s (800 k-points, 4 steps) on 16 vCPUs (Intel Xeon).", "r²SCAN+U single point with band energies, 2 runs (14 atoms, 200 k-points, spin-polarised): 37 s (bands at 47 k-points) and 38 s (bands at 74 k-points) on 16 vCPUs (Intel Xeon).", "Together these used 55 vCPU-minutes."]}}